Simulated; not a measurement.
{"film": "amorphous In₂O₃", "guest": "Mn", "charge": "+4", "method": "Plane-wave PAW DFT in our DFT code, at Γ, in fixed periodic cells with one added atom of the guest. Many starts were proposed by a learned potential, and r²SCAN found every structure here, with a cutoff of 330 eV, coarse grids and a held total spin. Energies are single points at those structures, with a free spin and the program's search for lower electronic states, in r²SCAN, r²SCAN+rVV10 and PBEsol at 570 eV, and in HSE06 and DD-PBE0 at 510 eV. (The cutoffs are smooth, and the program's warnings quote their upper ends, 10% higher.) Another method may prefer another site, spin or path than r²SCAN's. DD-PBE0 is PBE0 with 1/ε∞ of exact exchange, here 0.23. A full shell with a wide gap was tested for a magnetic state only in r²SCAN. There is no spin–orbit coupling, and no thermal or zero-point term. A cell's highest filled and lowest empty Kohn–Sham levels are given where they lie at the guest, shifted for its images, which can put them outside the gap.", "cells": "The film is modelled by 6 periodic cells, with no surface, which were chosen from 8 for a low energy and a wide gap. First the learned potential PET-MAD-S 1.6 quenched them from the melt at a median rate of about 60 K/ps, with springs to keep hot anions from pairing. r²SCAN, in an earlier build of our DFT code, then aged each by keeping whichever of over 100 local disturbances lowered it, and r²SCAN+rVV10 relaxed it to zero stress. This record uses 2 of them.", "check_against_measurements": "This film and charge haven't been checked. In the method's main check, which it missed, singly charged ions' barriers in SiO₂ and As₂Se₃ were about a quarter too low. Six looser comparisons were from 56% too low to 31% too high, and four disputed or doubtful measurements were missed by factors of 2 to 9.", "known_errors": "Cells' barriers scatter by a median 21% of their mean. A missed chain leaves a barrier too high, and a missed site too low. Searched twice as hard from another seed, 11 barriers under 2.8 eV moved by a mean of 7% (37% at worst). Higher ones are usually too high: 11 moved by a mean of 12% (39% at worst), mostly downwards. The RPA, at r²SCAN's structures, differed from 113 full shells' barriers by a mean of 4%, and VASP's r²SCAN from 14 barriers by 1%. In cells four times as large, 9 barriers at charge +1 moved by a mean of 1.4%, and 3 other saddles weren't found again. Real films have rarer and deeper traps, and other defects, than a few small cells do.", "film_alone": {"atoms_in_a_cell": {"In": 42, "O": 63}, "density_g_per_cm3": 7.13, "r²SCAN_permittivity_at_Γ_as_a_median_of_three_cells": {"static": 15.25, "optical": 4.4}, "gap_at_Γ_eV": {"r²SCAN": 1.14, "r²SCAN+rVV10": 1.1, "PBEsol": 0.56, "HSE06": 2.1, "DD-PBE0": 2.64}}, "definitions": "A cell's barrier is the highest top on the lowest chain of hops found that takes the guest from its lowest site to a site at least 10 Å away, and counts from the lowest site. The search, in r²SCAN, pulled the guest from the low sites in many directions, ran elastic bands between some of them, converged the saddles that mattered, and relaxed to both sides of each. The other methods were run only at the first site and r²SCAN's one or two highest tops, so they can miss their own highest. It's that atom's own barrier, with no field and no other defect. The charge is the whole cell's, and the barrier has no correction for its images. The film's strain energy is that of its atoms as they stand, with the guest taken away, over the untouched film. Its lasting change compares the last site with the first, each emptied and relaxed. Two of the film's atoms count as bonded up to 0.33 Å over their covalent radii's sum, unless both are Si, Ge, B or P and they share two or more N, O or C neighbours. A bond is listed as broken or made only if their distance also changes by over 0.5 Å, and a metal's contacts with metals, Si or Ge aren't listed.", "this_charge's_mean_energy_over_the_stablest_at_mid-gap_eV": {"r²SCAN": 0.0, "HSE06": 0.0}, "mean_barrier_eV": {"r²SCAN": 3.78, "r²SCAN+rVV10": 3.79, "PBEsol": 3.39, "HSE06": 3.68, "DD-PBE0": 3.68}, "methods_spread_percent_of_r²SCAN's": 11, "methods_agree_on_the_cells'_order": true, "rates": {"about": "log₁₀ of the rate a second of such a move, from each method's mean barrier, with an assumed prefactor of 10¹³ a second, no field, and the film and the charge unchanged. An error of 0.2 eV is 1.5 powers of ten at 400 °C.", "100 °C": {"r²SCAN": -38.1, "r²SCAN+rVV10": -38.2, "PBEsol": -32.8, "HSE06": -36.7, "DD-PBE0": -36.7, "r²SCAN's_slowest_and_fastest_cells": [-45.5, -30.6]}, "400 °C": {"r²SCAN": -15.3, "r²SCAN+rVV10": -15.4, "PBEsol": -12.4, "HSE06": -14.6, "DD-PBE0": -14.6, "r²SCAN's_slowest_and_fastest_cells": [-19.4, -11.2]}}, "by_cell": {"cell 1": {"search": "11 paths that a learned potential proposed, 266 pulls and 15 bands met 261 sites and 61 converged saddles, in 14,740 force calls, of which the last 5,436 gained little or nothing.", "barrier_eV": {"r²SCAN": 3.23, "r²SCAN+rVV10": 3.26, "PBEsol": 2.76, "HSE06": 3.05, "DD-PBE0": 3.05}, "r²SCAN": {"lowest_site": {"film's_bonds_changed": {"broken": {"In–O": 5}, "made": {"In–O": 4}}, "neighbours_Å": "O 1.86, O 1.88, O 1.93, O 1.94, O 1.95, O 1.97", "guest's_Bader_charge_e": 1.95, "cell's_moment_μB": 3.0, "guest's_Hirshfeld_moment_μB": 2.72, "film's_strain_energy_eV": 7.5, "atoms_within_3.6_Å_of_the_guest_xyz": "O 1.31 0.28 -1.29; O 1.03 -1.49 0.52; O -1.18 -1.03 -1.14; O 0.94 1.07 1.31; O -1.18 1.41 -0.67; O -1.30 -0.35 1.43; In 0.76 -0.75 2.46; In -0.46 0.42 -2.67; In -2.95 0.03 -0.24; In -0.38 2.89 0.55; In 2.94 -1.09 -0.54; In 0.38 -3.39 -0.27; O 1.53 3.17 -0.26"}, "highest_top": {"distance_from_the_lowest_site_Å": 5.7, "film's_bonds_changed_since_then": {"broken": {"In–O": 8}, "made": {"In–O": 7}}, "neighbours_Å": "O 1.67, O 1.69, O 1.70", "guest's_Bader_charge_e": 1.72, "cell's_moment_μB": 3.0, "guest's_Hirshfeld_moment_μB": 2.74, "lowest_empty_level": {"over_the_film's_valence_edge_eV": -0.09, "share_on_the_guest": 0.49}, "film's_strain_energy_eV": 5.79, "atoms_within_3.6_Å_of_the_guest_xyz": "O -1.24 -0.31 -1.08; O 0.37 -0.63 1.52; O 0.76 1.48 -0.32; In 0.15 1.02 -2.54; O 1.34 -0.66 -2.60; In 1.48 1.82 1.89; In 1.23 -2.59 1.00; O -2.70 -0.26 1.52; In -0.79 3.25 -0.13; O -0.34 2.72 1.94; In -3.34 0.46 -0.30; In -1.67 -2.56 -1.48; In -1.29 -1.38 2.84; O -2.20 -2.74 0.56; O 2.94 -2.07 0.08"}, "hops": [{"top_eV": 2.86, "neighbours_at_the_top_Å": "O 1.76, O 1.86, O 1.86, O 2.05, O 2.13, O 2.25", "next_site_eV": 0.56, "neighbours_there_Å": "O 1.76, O 1.84, O 1.90, O 1.90, O 1.90, O 2.65", "guest_moves_Å": 5.2, "film's_largest_move_Å": 1.2, "lesser_sites_passed": 9}, {"top_eV": 3.23, "neighbours_at_the_top_Å": "O 1.67, O 1.69, O 1.70", "next_site_eV": 1.55, "neighbours_there_Å": "O 1.82, O 1.83, O 1.85, O 1.88, O 1.99", "guest_moves_Å": 2.3, "film's_largest_move_Å": 0.9}, {"top_eV": 2.9, "neighbours_at_the_top_Å": "O 1.75, O 1.86, O 1.91, O 2.04, O 2.20, O 2.40", "next_site_eV": 1.42, "neighbours_there_Å": "O 1.83, O 1.90, O 1.93, O 1.96, O 1.97, O 2.07", "guest_moves_Å": 1.1, "film's_largest_move_Å": 1.2, "lesser_sites_passed": 1}, {"top_eV": 2.75, "neighbours_at_the_top_Å": "O 1.77, O 1.80, O 1.82, O 1.83", "next_site_eV": 1.37, "neighbours_there_Å": "O 1.85, O 1.90, O 1.93, O 1.94, O 1.94, O 1.99", "guest_moves_Å": 2.2, "film's_largest_move_Å": 1.7, "lesser_sites_passed": 5}, {"top_eV": 3.05, "neighbours_at_the_top_Å": "O 1.81, O 1.83, O 1.89, O 1.91, O 1.93", "next_site_eV": 0.89, "neighbours_there_Å": "O 1.76, O 1.85, O 1.87, O 1.91, O 1.91", "guest_moves_Å": 2.0, "film's_largest_move_Å": 1.6, "lesser_sites_passed": 6}, {"top_eV": 2.47, "neighbours_at_the_top_Å": "O 1.74, O 1.74, O 1.85, O 1.96, O 2.53", "next_site_eV": 2.19, "neighbours_there_Å": "O 1.79, O 1.83, O 1.84, O 1.98, O 2.15, O 2.23", "guest_moves_Å": 1.1, "film's_largest_move_Å": 1.0}], "film's_bonds_changed_at_the_end": {"broken": {"In–O": 15}, "made": {"In–O": 15}}, "lasting_change_in_the_film_eV": 0.2}}, "cell 2": {"search": "7 paths that a learned potential proposed, 365 pulls and 17 bands met 371 sites and 39 converged saddles, in 23,717 force calls, of which the last 5,199 gained little or nothing.", "barrier_eV": {"r²SCAN": 4.33, "r²SCAN+rVV10": 4.33, "PBEsol": 4.03, "HSE06": 4.32, "DD-PBE0": 4.32}, "r²SCAN": {"lowest_site": {"film's_bonds_changed": {"broken": {"In–O": 23}, "made": {"In–O": 26}}, "neighbours_Å": "O 1.78, O 1.78, O 1.85, O 1.88, O 1.98", "guest's_Bader_charge_e": 1.96, "cell's_moment_μB": 3.0, "guest's_Hirshfeld_moment_μB": 2.64, "highest_filled_level": {"over_the_film's_valence_edge_eV": 0.09, "share_on_the_guest": 0.4}, "film's_strain_energy_eV": 6.24, "atoms_within_3.6_Å_of_the_guest_xyz": "O 1.56 0.18 -0.83; O -0.04 -0.59 1.68; O -0.13 -1.73 -0.66; O -1.83 0.35 -0.27; O 0.13 1.97 0.14; In -2.32 -1.65 -0.81; In 1.08 2.16 -1.77; O -0.60 1.61 -2.93; In 1.27 0.11 3.20; O 2.78 0.95 1.98; O 0.16 2.06 2.88; In 1.65 2.81 1.39"}, "highest_top": {"distance_from_the_lowest_site_Å": 4.0, "film's_bonds_changed_since_then": {"broken": {"In–O": 16}, "made": {"In–O": 16}}, "neighbours_Å": "O 1.77, O 1.81, O 1.82, O 1.93, O 2.19", "guest's_Bader_charge_e": 1.85, "cell's_moment_μB": 3.0, "guest's_Hirshfeld_moment_μB": 2.69, "highest_filled_level": {"over_the_film's_valence_edge_eV": -0.4, "share_on_the_guest": 0.31}, "film's_strain_energy_eV": 7.88, "atoms_within_3.6_Å_of_the_guest_xyz": "O -0.67 0.00 -1.64; O -0.74 0.16 1.64; O 1.47 -0.86 0.66; O 1.19 1.48 -0.32; O -0.60 -2.10 0.05; In 1.35 0.64 -2.19; In 0.12 -1.78 2.05; In -2.34 -1.39 -0.78; O -1.51 2.50 0.02; In 2.55 0.69 1.49; O 1.01 2.13 2.22; O -3.21 0.44 -0.45; O 2.43 -1.14 -1.96; In -2.76 1.51 1.38"}, "hops": [{"top_eV": 2.72, "top_is": "the highest point of a pull or a band, as no saddle converged", "neighbours_at_the_top_Å": "O 1.75, O 1.78, O 1.85, O 2.47, O 2.58", "next_site_eV": 0.42, "neighbours_there_Å": "O 1.78, O 1.86, O 1.88, O 1.88, O 1.93, O 2.30", "guest_moves_Å": 1.9, "film's_largest_move_Å": 1.6, "lesser_sites_passed": 1}, {"top_eV": 2.18, "neighbours_at_the_top_Å": "O 1.70, O 1.75, O 1.81, O 1.89, O 2.54", "next_site_eV": 1.01, "neighbours_there_Å": "O 1.78, O 1.87, O 1.95, O 1.97, O 2.00, O 2.06", "guest_moves_Å": 1.1, "film's_largest_move_Å": 1.7, "lesser_sites_passed": 3}, {"top_eV": 2.27, "neighbours_at_the_top_Å": "O 1.72, O 1.77, O 1.81, O 1.82", "next_site_eV": 1.15, "neighbours_there_Å": "O 1.84, O 1.85, O 1.87, O 1.88, O 1.95, O 2.06", "guest_moves_Å": 1.4, "film's_largest_move_Å": 1.0}, {"top_eV": 4.33, "neighbours_at_the_top_Å": "O 1.77, O 1.81, O 1.82, O 1.93, O 2.19", "next_site_eV": 0.65, "neighbours_there_Å": "O 1.86, O 1.87, O 1.90, O 1.90, O 1.90, O 1.99", "guest_moves_Å": 2.2, "film's_largest_move_Å": 2.0, "lesser_sites_passed": 2}, {"top_eV": 4.04, "top_is": "the highest point of a pull or a band, as no saddle converged", "neighbours_at_the_top_Å": "O 1.84, O 1.86, O 1.88, O 1.88, O 1.90, O 2.56", "next_site_eV": 2.09, "neighbours_there_Å": "O 1.86, O 1.90, O 1.92, O 1.92, O 1.97, O 1.98", "guest_moves_Å": 3.0, "film's_largest_move_Å": 1.7, "lesser_sites_passed": 7}, {"top_eV": 4.22, "top_is": "the highest point of a pull or a band, as no saddle converged", "neighbours_at_the_top_Å": "O 1.73, O 1.76, O 1.91, O 1.94, O 2.53", "next_site_eV": 3.77, "neighbours_there_Å": "O 1.64, O 1.67, O 1.73, O 1.73, In 3.01", "guest_moves_Å": 2.8, "film's_largest_move_Å": 1.3, "lesser_sites_passed": 3}], "film's_bonds_changed_at_the_end": {"broken": {"In–O": 27}, "made": {"In–O": 24}}, "lasting_change_in_the_film_eV": -0.34}}}, "doubts": ["Some of these results are doubtful; see the notes after them."], "notes_on_the_results": {"doubts": ["At the lowest site in cell 2, the program questions the state or energy in PBEsol (changed_orbitals)."]}, "run_times": ["further relaxations at one charge, in r²SCAN at the searches' cutoff, in our DFT code, 2 runs (106 atoms): 189 to 198 s each on one H100.", "a stretch of the search for hops, in r²SCAN at the searches' cutoff, in our DFT code, 5 runs (106 atoms): 668 to 2,527 s each on one H100.", "searches for saddles and their ends with a learned potential, and not DFT, 4 runs (106 atoms): 744 to 952 s each on one shared H100.", "saddles from proposed paths, in r²SCAN at the searches' cutoff, in our DFT code, 2 runs (106 atoms): 437 to 633 s each on one H100.", "bands that could complete a lower chain, in r²SCAN at the searches' cutoff, in our DFT code, 3 runs (106 atoms): 59 to 79 s each on one H100.", "single points in r²SCAN, with the search for lower states, in our DFT code, 8 runs (105 to 106 atoms): 91 to 1,122 s each on 8 vCPUs (AMD EPYC 9755).", "single points in r²SCAN, then r²SCAN+rVV10, then PBEsol, with the search for lower states, in our DFT code, 6 runs (106 atoms): 227 to 303 s each on 8 vCPUs (AMD EPYC 9755).", "single points in HSE06, then DD-PBE0, with the search for lower states, in our DFT code, 6 runs (106 atoms): 27 to 44 s each on one H100.", "relaxations of the film with the guest taken out, in r²SCAN at the searches' cutoff, in our DFT code, 2 runs (105 atoms): 391 to 589 s each on 4 vCPUs (AMD EPYC 9755)."]}